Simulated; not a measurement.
{"material": "amorphous SiO₂/largely crystalline HfO₂ with an oxide layer of 75% Rb and 25% Ti", "family": "dipole layers between amorphous silica and largely crystalline hafnia", "design": {"dopant": "Ti", "codopant": "Rb", "share": 75}, "added_cations_1e14_per_cm2": {"Rb": 5.44, "Ti": 1.81}, "method": "Learned potentials made this structure. NEP89 quenched the two films, and PET-MAD relaxed them, and then, with every mass set to 25 u, melted the middle of the stack at 5000 K, held it at 3200 K for 4.5 ps, cooled it to 1400 K in 9 ps and then to 100 K, and relaxed it. r²SCAN at 500 eV (PAW, Γ point, dipole correction) then relaxed it for up to 12 steps, towards 0.12 eV/Å. Atoms tagged 0 stayed where the potentials put them, and those tagged 2 moved as one body. The undoped stacks' and crystalline oxides' values were calculated beforehand in the DFT code, with the same PAW files. A threshold shift is the vacuum step of a blank, which is the same stack with a layer of HfO₂, less this stack's.", "check_against_measurements": "This method missed its check: for six elements, differences between mean shifts were 0.32 V off, where 0.25 was allowed and predicting no change gives 0.44. That supports a large change's direction, and not its size. The other quantities are unchecked. No measured shift was compared for Rb. Measured with Ti alone, in other stacks: about +0.25 V for 1 nm of its oxide (Maeng et al., Applied Physics Letters 96, 082905, 2010).", "limits": "There is no silicon channel, gate metal or fixed charge, and the layer was put at the interface by hand. The potentials have no explicit long-range electrostatics. PET-MAD's energies favour large dipoles more than r²SCAN's do, so it probably exaggerates differences between layers. The slab's free faces can set its gap. The melt's height is fixed by an assumed volume for each oxide, which the added thickness mostly repeats.", "note": "This is one small glass. Its step scatters from glass to glass by 0.6 to 1.2 V, depending on the layer, so only the mean of many is a prediction. A state's shares are as the DFT code divides it among the atoms, and another division would give other shares.", "zero_of_the_shifts": "The blank only adds HfO₂ to HfO₂, which should shift nothing, yet its vacuum step lies 0.26 ± 0.05 V from that of the stack with no layer, for an unknown cause. So the zero of these shifts is unsure by about that much, and those from the blank were mostly more negative than the measured ones.", "threshold_shift_of_all_cells_V": {"mean": -1.564, "standard_error": 0.106, "cells": 126, "mean_from_the_stack_with_no_layer": -1.302}, "r2SCAN": {"vacuum_step_hafnia_less_silica_eV": 1.495, "slab_gap_eV": 2.134, "highest_filled_state_shares": {"Si": 0.0, "O": 0.95, "Hf": 0.05, "Rb": 0.0, "Ti": 0.0}, "lowest_empty_state_shares": {"Si": 0.02, "O": 0.2, "Hf": 0.0, "Rb": 0.0, "Ti": 0.78}, "threshold_shift_V": -3.516, "largest_force_left_eV_per_angstrom": 0.101, "dopants": {"Rb": {"effective_coordination_number": 5.76, "oxygen_bond_angstrom": 2.89, "share_of_its_oxygens_on_Si": 0.42, "share_of_its_oxygens_on_Hf": 0.71}, "Ti": {"effective_coordination_number": 4.35, "oxygen_bond_angstrom": 1.871, "share_of_its_oxygens_on_Si": 0.4, "share_of_its_oxygens_on_Hf": 0.7}}, "Si_O_Si_bridges": 43, "oxygens_on_one_Si": 10, "O_O_bonds": 0}, "structure_from_the_learned_potentials": {"cell_angstrom": [10.5, 10.5, 29.0], "elements": "Si O O Si O O Si O O O O O O O O O O O Si Si O Si O O O O Si Si O O Si O O Si Si O Si O Si Si O O O O Si Si O O O O O O O Si Si O O O Si Si Si O O Si O O O Si O O O Si O Hf Hf O Hf O O O Hf O O Hf O O O O O O Hf Hf Hf O O O O Hf O Hf Hf O O Hf Hf O O Hf O Hf Hf O Hf O Hf O Hf O O O O O Hf O O Hf O O O Hf O O O O O O O O O O O Hf O Hf O O Rb Rb O Rb O O Rb Rb O O Rb Ti Ti", "tags": "110110010111001001101111011001000100010100000111100100100011011010001010111222122112212221121211222211121221122221121111221122121121211221221112111111111111111", "positions_angstrom": [[3.91, 9.928, 11.38], [3.648, 6.827, 9.552], [6.627, 9.704, 5.287], [8.492, 3.436, 11.09], [4.26, 4.535, 16.333], [6.718, 4.893, 7.48], [4.509, 2.993, 8.194], [5.855, 2.964, 9.089], [7.6, 8.615, 7.578], [7.887, 0.061, 12.763], [5.272, 6.23, 11.592], [7.004, 9.869, 10.111], [5.556, 5.339, 5.143], [1.045, 4.351, 5.804], [4.035, 9.866, 9.777], [8.348, 3.036, 8.144], [1.243, 9.675, 5.418], [7.645, 4.496, 10.146], [1.066, 6.164, 11.09], [0.204, 8.68, 6.194], [3.738, 8.378, 11.802], [6.787, 9.947, 11.754], [2.657, 0.315, 11.903], [0.972, 7.51, 10.136], [4.457, 6.346, 7.263], [7.786, 6.075, 12.494], [3.861, 6.899, 11.143], [7.862, 9.688, 6.363], [9.864, 2.401, 6.107], [0.974, 4.842, 10.157], [4.021, 10.445, 8.303], [7.293, 3.114, 5.695], [2.915, 6.08, 5.17], [0.708, 3.308, 9.73], [3.371, 5.82, 8.326], [4.822, 3.277, 6.614], [7.117, 3.914, 8.724], [9.208, 8.686, 9.781], [1.555, 5.878, 6.06], [6.802, 6.921, 11.586], [3.652, 4.265, 8.743], [3.831, 10.454, 5.183], [1.917, 5.953, 7.641], [3.85, 1.557, 8.393], [6.113, 4.17, 6.142], [1.247, 0.821, 11.194], [6.641, 8.402, 12.267], [0.104, 6.249, 12.341], [5.268, 0.103, 11.983], [1.891, 1.73, 6.036], [5.171, 9.845, 7.322], [1.685, 2.237, 10.501], [8.015, 0.734, 6.852], [0.844, 2.901, 6.54], [5.08, 5.919, 16.589], [9.223, 9.119, 5.685], [2.683, 10.059, 7.468], [0.941, 3.118, 8.154], [0.267, 8.801, 9.412], [7.673, 8.612, 9.259], [2.395, 0.167, 5.981], [2.606, 6.056, 11.718], [9.192, 3.71, 12.533], [8.362, 2.306, 6.673], [0.869, 10.151, 10.114], [4.749, 7.971, 5.264], [0.517, 7.113, 5.802], [4.431, 6.442, 5.649], [7.081, 7.258, 9.972], [0.293, 8.938, 7.801], [9.734, 2.899, 10.191], [5.069, 9.499, 5.722], [0.344, 9.145, 18.049], [3.795, 0.495, 18.552], [0.872, 0.438, 16.982], [3.654, 9.078, 22.037], [4.771, 7.33, 22.326], [6.136, 0.327, 23.798], [7.575, 4.928, 18.559], [3.652, 5.584, 22.038], [4.769, 0.329, 22.324], [4.99, 4.078, 20.084], [10.182, 7.14, 20.112], [7.434, 9.073, 23.427], [3.654, 2.081, 22.036], [7.484, 7.517, 19.826], [8.904, 5.576, 22.038], [6.18, 2.073, 21.84], [8.578, 0.323, 23.849], [4.989, 5.87, 18.223], [3.848, 4.059, 18.474], [2.186, 9.077, 23.431], [6.314, 5.837, 19.816], [3.33, 3.831, 23.85], [7.548, 2.24, 11.591], [10.286, 4.932, 17.537], [8.578, 3.822, 23.848], [4.768, 3.832, 22.324], [8.583, 7.325, 23.855], [7.431, 2.072, 23.424], [2.919, 7.995, 17.426], [4.951, 7.328, 20.28], [4.41, 2.216, 17.866], [2.183, 2.079, 23.426], [9.35, 5.406, 13.814], [0.887, 3.83, 23.8], [8.905, 9.073, 22.037], [9.256, 8.836, 19.356], [4.623, 9.095, 18.207], [10.022, 7.325, 22.329], [10.018, 3.824, 22.325], [0.934, 9.068, 21.847], [7.434, 5.574, 23.427], [9.952, 0.341, 20.176], [6.014, 9.003, 19.75], [3.335, 7.332, 23.857], [0.475, 2.064, 19.714], [6.578, 6.201, 16.118], [0.44, 4.439, 14.579], [4.925, 0.262, 20.18], [6.182, 9.071, 21.843], [6.142, 7.325, 23.8], [8.389, 5.762, 16.999], [10.16, 1.947, 17.815], [6.137, 3.828, 23.798], [2.183, 5.58, 23.43], [2.0, 3.765, 19.166], [0.93, 2.073, 21.842], [1.51, 7.712, 16.034], [10.256, 3.286, 16.022], [6.181, 5.575, 21.842], [9.395, 6.999, 15.112], [0.931, 5.573, 21.844], [10.094, 3.828, 20.195], [2.759, 10.111, 16.896], [3.329, 0.331, 23.848], [8.903, 2.072, 22.034], [1.929, 0.925, 18.93], [0.892, 7.324, 23.805], [0.888, 0.329, 23.799], [10.202, 9.854, 15.654], [0.664, 5.472, 19.385], [2.224, 6.497, 18.554], [10.019, 0.324, 22.325], [0.084, 1.017, 12.284], [7.578, 9.875, 18.85], [4.924, 3.188, 11.669], [2.569, 5.883, 14.424], [4.194, 7.21, 16.13], [7.377, 2.153, 19.373], [9.143, 1.962, 14.68], [1.285, 1.979, 15.786], [10.1, 8.855, 13.007], [3.795, 2.031, 15.106], [8.542, 4.412, 15.48], [8.906, 7.664, 17.57], [6.842, 9.025, 15.912], [8.948, 1.669, 12.996], [10.303, 8.2, 16.345]]}, "structure_after_r2SCAN": {"cell_angstrom": [10.5, 10.5, 29.0], "elements": "Si O O Si O O Si O O O O O O O O O O O Si Si O Si O O O O Si Si O O Si O O Si Si O Si O Si Si O O O O Si Si O O O O O O O Si Si O O O Si Si Si O O Si O O O Si O O O Si O Hf Hf O Hf O O O Hf O O Hf O O O O O O Hf Hf Hf O O O O Hf O Hf Hf O O Hf Hf O O Hf O Hf Hf O Hf O Hf O Hf O O O O O Hf O O Hf O O O Hf O O O O O O O O O O O Hf O Hf O O Rb Rb O Rb O O Rb Rb O O Rb Ti Ti", "tags": "110110010111001001101111011001000100010100000111100100100011011010001010111222122112212221121211222211121221122221121111221122121121211221221112111111111111111", "positions_angstrom": [[3.889, 9.9, 11.373], [3.592, 6.862, 9.52], [6.627, 9.704, 5.287], [8.473, 3.311, 11.036], [3.824, 4.334, 16.145], [6.718, 4.893, 7.48], [4.509, 2.993, 8.194], [5.85, 2.977, 9.087], [7.6, 8.615, 7.578], [7.884, -0.047, 12.674], [5.177, 6.196, 11.506], [6.933, 9.815, 10.061], [5.556, 5.339, 5.143], [1.045, 4.351, 5.804], [4.021, 9.851, 9.766], [8.348, 3.036, 8.144], [1.243, 9.675, 5.418], [7.684, 4.452, 10.132], [0.958, 6.112, 11.075], [0.204, 8.68, 6.194], [3.66, 8.356, 11.784], [6.751, 9.874, 11.708], [2.65, 0.291, 11.901], [0.892, 7.464, 10.119], [4.457, 6.346, 7.263], [7.625, 5.915, 12.401], [3.767, 6.884, 11.118], [7.862, 9.688, 6.363], [9.864, 2.401, 6.107], [0.886, 4.797, 10.126], [4.021, 10.445, 8.303], [7.293, 3.114, 5.695], [2.915, 6.08, 5.17], [0.683, 3.251, 9.733], [3.371, 5.82, 8.326], [4.822, 3.277, 6.614], [7.117, 3.914, 8.724], [9.168, 8.68, 9.766], [1.555, 5.878, 6.06], [6.716, 6.846, 11.516], [3.652, 4.265, 8.743], [3.831, 10.454, 5.183], [1.917, 5.953, 7.641], [3.85, 1.557, 8.393], [6.113, 4.17, 6.142], [1.232, 0.782, 11.206], [6.586, 8.324, 12.19], [-0.015, 6.147, 12.311], [5.251, 0.042, 11.984], [1.891, 1.73, 6.036], [5.171, 9.845, 7.322], [1.67, 2.192, 10.494], [8.015, 0.734, 6.852], [0.844, 2.901, 6.54], [4.641, 5.71, 16.442], [9.223, 9.119, 5.685], [2.683, 10.059, 7.468], [0.941, 3.118, 8.154], [0.231, 8.781, 9.419], [7.638, 8.571, 9.248], [2.395, 0.167, 5.981], [2.516, 6.025, 11.655], [9.133, 3.578, 12.482], [8.362, 2.306, 6.673], [0.857, 10.115, 10.114], [4.749, 7.971, 5.264], [0.517, 7.113, 5.802], [4.431, 6.442, 5.649], [7.05, 7.193, 9.908], [0.293, 8.938, 7.801], [9.72, 2.768, 10.146], [5.069, 9.499, 5.722], [-0.165, 8.977, 17.96], [3.291, 0.293, 18.415], [0.404, 0.273, 16.906], [3.101, 8.868, 21.908], [4.218, 7.12, 22.197], [5.583, 0.117, 23.669], [7.058, 4.727, 18.426], [3.099, 5.373, 21.909], [4.216, 0.118, 22.194], [4.453, 3.884, 19.934], [9.663, 6.941, 19.978], [6.882, 8.862, 23.298], [3.101, 1.87, 21.907], [6.97, 7.309, 19.692], [8.351, 5.366, 21.909], [5.627, 1.862, 21.711], [8.026, 0.112, 23.72], [4.508, 5.674, 18.067], [3.341, 3.866, 18.326], [1.633, 8.867, 23.302], [5.79, 5.641, 19.703], [2.777, 3.62, 23.721], [7.5, 2.121, 11.474], [9.809, 4.78, 17.482], [8.026, 3.611, 23.718], [4.216, 3.621, 22.195], [8.031, 7.114, 23.726], [6.878, 1.862, 23.295], [2.499, 7.762, 17.336], [4.424, 7.121, 20.13], [3.892, 2.018, 17.733], [1.63, 1.869, 23.297], [9.13, 5.286, 13.804], [0.334, 3.619, 23.671], [8.353, 8.862, 21.908], [8.739, 8.658, 19.262], [4.156, 8.902, 18.062], [9.47, 7.114, 22.2], [9.466, 3.614, 22.195], [0.382, 8.857, 21.718], [6.881, 5.363, 23.298], [9.416, 0.147, 20.041], [5.499, 8.799, 19.638], [2.782, 7.121, 23.728], [-0.026, 1.864, 19.622], [6.142, 5.971, 15.958], [0.172, 4.326, 14.617], [4.387, 0.046, 20.048], [5.629, 8.86, 21.714], [5.589, 7.114, 23.671], [7.921, 5.58, 16.929], [9.671, 1.779, 17.703], [5.584, 3.617, 23.669], [1.63, 5.369, 23.301], [1.509, 3.562, 19.048], [0.377, 1.862, 21.713], [1.069, 7.511, 15.959], [9.898, 3.18, 16.047], [5.628, 5.364, 21.713], [9.016, 6.9, 14.971], [0.379, 5.363, 21.715], [9.589, 3.633, 20.07], [2.265, 9.899, 16.78], [2.777, 0.12, 23.719], [8.35, 1.861, 21.905], [1.432, 0.724, 18.829], [0.339, 7.113, 23.676], [0.335, 0.119, 23.67], [9.799, 9.692, 15.551], [0.205, 5.286, 19.371], [1.759, 6.282, 18.458], [9.467, 0.113, 22.196], [0.094, 0.956, 12.312], [7.061, 9.669, 18.712], [5.107, 3.313, 11.94], [2.242, 5.726, 14.302], [3.774, 7.026, 15.998], [6.859, 1.953, 19.262], [8.837, 1.836, 14.623], [0.908, 1.846, 15.789], [10.107, 8.758, 13.022], [3.358, 1.806, 14.996], [8.208, 4.273, 15.353], [8.406, 7.489, 17.431], [6.386, 8.853, 15.852], [8.882, 1.57, 12.952], [9.871, 8.042, 16.285]]}, "run_times": ["melt and quench of 2 cells with the learned potential PET-MAD, 64 runs (159 atoms): 2,963 to 5,869 s each on 4 vCPUs (AMD EPYC, Intel Xeon).", "r²SCAN relaxation, 126 runs (159 atoms): 98 to 1,283 s each on 16 vCPUs (AMD EPYC, Intel Xeon).", "HSE06 single point, 4 runs (159 atoms): 597 to 708 s each on 16 vCPUs (AMD EPYC)."]}